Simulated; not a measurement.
{"material": "amorphous Ca₃₈B₃₇Si₂₅ oxide", "nominal_atomic_percent": {"B": 15.2, "Ca": 15.61, "O": 58.93, "Si": 10.27}, "how_its_cells_were_made": "The learned potential PET-MAD-S 1.6 cooled 6 melts of about 99 atoms (starting temperature 3600 to 4300 K) at 100 to 120 K/ps, with its pressure corrected to DFT's, to 45% of their starting temperature, and then to 300 K in a few ps. VASP, in r²SCAN+rVV10 without spin, then relaxed each glass's atoms and volume at 0 K. Springs kept the hot anions from pairing. So fast a quench leaves more disorder than a real glass has, and the composition may really crystallise or unmix.", "cell": "Number 6 of 6. One cell's values scatter about the glass's.", "atoms_in_the_cell": {"B": 14, "Ca": 15, "O": 56, "Si": 10}, "structure": {"method": "A learned potential's quench, last relaxed in r²SCAN+rVV10 by our DFT code.", "cubic_cell_side_angstrom": 10.867, "positions_angstrom": {"B": [[8.77, 6.43, 7.58], [8.43, 0.06, 10.52], [6.54, 1.84, 5.54], [7.04, 6.78, 2.4], [6.71, 5.78, 8.72], [4.63, 1.43, 9.06], [4.9, 10.03, 10.21], [1.06, 10.47, 9.05], [2.65, 5.49, 10.79], [9.18, 5.75, 2.61], [8.58, 1.65, 6.81], [1.25, 9.27, 5.07], [1.42, 10.65, 0.69], [2.22, 4.26, 1.78]], "Ca": [[3.34, 0.09, 3.66], [3.61, 10.56, 7.0], [8.77, 9.84, 8.18], [1.96, 4.85, 5.2], [7.0, 2.66, 8.81], [3.91, 5.66, 8.13], [4.7, 7.93, 1.23], [9.67, 4.9, 10.52], [10.57, 0.01, 2.64], [3.66, 1.49, 0.86], [10.21, 8.2, 0.15], [1.33, 8.24, 7.61], [0.62, 1.32, 5.79], [5.43, 4.31, 0.56], [9.26, 7.6, 5.01]], "O": [[10.75, 4.21, 8.49], [10.47, 2.08, 3.71], [9.88, 4.83, 3.41], [0.72, 9.56, 1.04], [5.57, 8.86, 9.8], [5.44, 2.63, 5.57], [7.14, 10.7, 2.55], [6.15, 9.26, 7.2], [6.0, 4.75, 9.15], [6.79, 8.16, 2.4], [7.17, 1.59, 4.38], [4.51, 10.18, 0.58], [9.95, 3.22, 1.41], [7.18, 1.46, 6.72], [3.55, 4.1, 6.59], [5.07, 10.56, 5.22], [0.29, 8.49, 5.6], [7.33, 9.13, 4.79], [2.21, 4.88, 9.58], [6.26, 6.04, 1.63], [9.03, 0.89, 0.68], [8.06, 3.37, 10.6], [7.31, 2.43, 1.97], [4.39, 1.84, 7.77], [1.77, 5.33, 1.0], [3.38, 3.67, 1.47], [3.77, 8.19, 7.98], [2.61, 8.94, 5.42], [4.59, 0.04, 9.15], [3.81, 6.14, 10.76], [1.09, 10.43, 4.4], [8.11, 5.8, 8.68], [2.95, 1.62, 5.63], [9.48, 0.7, 6.73], [1.37, 3.85, 2.83], [9.23, 9.07, 3.11], [4.97, 1.41, 2.69], [2.95, 6.49, 4.3], [0.09, 9.52, 9.1], [5.02, 7.89, 5.26], [8.06, 6.31, 3.27], [0.16, 6.58, 9.48], [0.24, 3.59, 5.96], [8.8, 3.0, 7.2], [9.39, 5.55, 6.68], [1.65, 0.17, 10.2], [9.51, 6.19, 1.4], [1.58, 10.77, 7.81], [1.84, 0.63, 1.68], [1.63, 5.99, 7.32], [8.56, 9.6, 10.56], [7.87, 0.7, 9.45], [5.0, 2.25, 10.04], [3.77, 8.76, 3.08], [8.75, 7.72, 7.3], [6.01, 6.84, 8.16]], "Si": [[3.57, 7.92, 4.43], [8.56, 2.43, 0.93], [10.63, 3.44, 2.92], [4.01, 2.6, 6.34], [6.54, 1.31, 2.9], [5.88, 9.24, 5.55], [7.67, 9.32, 3.15], [0.97, 5.46, 8.68], [5.33, 8.31, 8.27], [10.04, 4.05, 7.0]]}}, "density": {"method": "The volume that VASP's r²SCAN+rVV10 gave after the learned potential's quench.", "known_error": "It was 4% from the measured density (root mean square) in 45 oxide glasses and dense films.", "g_per_cm3": 2.5}, "thermal_conductivity": {"method": "Calculated by the harmonic theory of Allen and Feldman, in r²SCAN+rVV10 without spin, by our plane-wave PAW DFT code. That relaxed the cell's atoms again at its volume, to 0.003 eV/Å, and found its force constants by perturbation theory, at 500 eV and Γ. They were interpolated to 4×4×4 wavevectors, with the long-ranged forces of the Born charges. A mode's diffusivity sums its couplings to the others by the heat flux, and we gave that sum's delta function a Gaussian's standard deviation of 1.4 meV, which is four spacings of the lower half of the modes. The modes have Bose–Einstein statistics, and the structure is frozen at every temperature. Anharmonicity, the long free paths of sound waves, any electrons' heat and a film's interfaces are left out.", "known_error": "It usually reads low, and it failed its check on films. For about 55 bulk oxide glasses at room temperature, it gave a median 0.8 of the measured value, and 0.65 to 1.1 for eight in ten. About a quarter of those were measured as diffusivities, which we multiplied by our own heat capacities. For 19 oxide and nitride films the median was 0.8 too, but that range was 0.5 to 1.6, and it predicted the changes between one laboratory's films no better than assuming none. In–Zn and In–Ga–Zn oxides read 0.45 to 0.75, and no oxide of Hf or Zr could be checked. Other temperatures are nearly unchecked, and the cold values can be much lower still, as Si₃N₄'s was at 100 K.", "at_300_k_w_per_m_k": 0.636, "along_x_y_and_z_at_300_k_w_per_m_k": [0.661, 0.667, 0.58], "by_temperature_w_per_m_k": {"100 K": 0.373, "150 K": 0.488, "200 K": 0.557, "250 K": 0.603, "300 K": 0.636, "400 K": 0.681, "500 K": 0.71, "600 K": 0.73}}, "dielectric_response": {"method": "Perturbation theory in r²SCAN+rVV10 by our DFT code, on a shifted 2×2×2 mesh, with the ions' part from the harmonic modes at Γ. One soft mode can dominate that part in a cell.", "known_error": "These weren't themselves checked against measurements. In 356 oxide cells both constants were a median 2% above those of a method in VASP, whose static constant erred by about 25% against measured oxides. That one was 1.6 to 1.8 times too high for five of nine films with much La or Zr, and only 0.4 to 0.6 of the four highest measured constants, those of Nb₂O₅, SrTa₂O₆, LaLuO₃ and a bismuth borate.", "electronic_dielectric_constant": 2.51, "static_dielectric_constant": 6.89, "mean_born_charges_e": {"B": 2.08, "Ca": 2.33, "O": -1.7, "Si": 3.1}}, "run_times": ["r²SCAN+rVV10 relaxation, perturbation theory with a field and Allen–Feldman sums in our DFT code (95 atoms): 388 s on 16 vCPUs (AMD EPYC)."]}